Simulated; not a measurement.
{"formula": "Hf2Ni6Ga", "space_group": "P-3m1", "property": "relaxed structure and formation energy", "method": {"name": "r²SCAN", "program": "dft", "known_error": "On alloys and other crystals with few anions or none in our tests, it missed measured formation enthalpies by 0.05 eV per atom and volumes by 1.5% on average. Its competing phases and elements may have used any of our builds. Put on one zero, their energies agreed within 0.13 meV per atom in nine of ten, but about one magnetic run in fifty ended in another state."}, "notes": ["A learned potential took the relaxation's first steps, and DFT finished it. No distortion of lower symmetry was looked for, except any that an order of spins or orbitals brings, so the crystal may be unstable against one.", "The values with spin–orbit coupling rest on a further run, with no atom moved. All the others leave it out.", "The hull is built from a list of measured and predicted phases of these elements, in the same method. Most of those were relaxed by a learned potential and then loosely by DFT, which in a few left the potential's cell as it was.", "In our tests the cohesive energies of 22 transition metals missed by 0.4 eV per atom on average, and a compound carries its elements' errors in proportion.", "The states at the Fermi level are averaged over about 0.1 eV.", "The formation energy is relative to hcp Hf, ferromagnetic fcc Ni and α-Ga.", "Our list of phases has no other structure of this formula, so none was compared."], "values": {"formation_energy_eV_per_atom": -0.425, "energy_above_hull_meV_per_atom": 91, "cohesive_energy_eV_per_atom": 5.26, "band_gap_eV": 0.0, "states_at_fermi_level_per_eV_per_atom": 0.47, "unenhanced_sommerfeld_coefficient_mJ_per_K2_per_mol_of_atoms": 1.1, "density_g_per_cm3": 10.98, "volume_Å3_per_atom": 13.08, "magnetic_order": "none", "formation_energy_with_spin_orbit_eV_per_atom": -0.427, "band_gap_with_spin_orbit_eV": 0.0, "states_at_fermi_level_with_spin_orbit_per_eV_per_atom": 0.47, "dimensions_of_bonding": 3, "is_polar": false, "nearest_neighbours_Å": {"Ni–Ga": 2.34, "Hf–Ni": 2.67}, "neighbours": {"Hf": "12 Ni (6 at 2.67, 3 at 2.97 and 3 at 3.07 Å), 3 Ga at 3.03 Å and 3 Hf at 3.38 Å", "Ni": "1 Ga at 2.34 Å, 6 Ni (2 at 2.38, 2 at 2.40 and 2 at 2.65 Å) and 4 Hf (2 at 2.67, 1 at 2.97 and 1 at 3.07 Å)", "Ga": "6 Ni at 2.34 Å and 6 Hf at 3.03 Å [icosahedron]"}, "lowest_mixture_of_other_formulas": [{"formula": "HfNi3", "space_group": "P6_3/mmc", "share_of_atoms": 0.571, "formation_energy_eV_per_atom": -0.501}, {"formula": "Hf6Ni16Ga7", "space_group": "Fm-3m", "share_of_atoms": 0.384, "formation_energy_eV_per_atom": -0.556, "structure_is_by_analogy": true}, {"formula": "Ni13Ga9", "space_group": "C2/m", "share_of_atoms": 0.045, "formation_energy_eV_per_atom": -0.376, "structure_is_from": "the Materials Project"}], "energy_above_that_mixture_meV_per_atom": 91}, "structure": {"cell": {"a": 5.028, "c": 5.378}, "sites": [["Hf", "2d", "1/3", "2/3", 0.1617], ["Ni", "6i", 0.1759, 0.8241, 0.6715], ["Ga", "1a", 0, 0, 0]], "relaxed_in": "r²SCAN", "before_relaxation": {"source": "a calculated one from the Alexandria database", "space_group": "P-3m1", "cell": {"a": 5.082, "c": 5.421}, "sites": [["Hf", "2d", "1/3", "2/3", 0.1626], ["Ni", "6i", 0.176, 0.824, 0.6728], ["Ga", "1a", 0, 0, 0]]}}, "notes_on_the_results": {"notes": ["No lower state came from starting with parallel spins."]}, "run_times": {"relaxation_and_ground_state": ["The learned potential PET-OMat, first guess at the structure, which DFT may not use (9 atoms): 8 s on 4 vCPUs (AMD EPYC).", "r²SCAN single point, 5 runs (9 atoms): from 16 s (5×5×5 k-mesh, spin-polarised) to 36 s (900 k-points) on 4 vCPUs (Intel Xeon), summing to 1.9 min.", "r²SCAN relaxation (9 atoms, 448 k-points, 5 steps): 14 s on 16 vCPUs (Intel Xeon).", "r²SCAN single point with band energies (9 atoms, 486 k-points, bands at 195 k-points): 15 s on 16 vCPUs (Intel Xeon).", "r²SCAN single point with density of states (9 atoms, 180 k-points, 1,440-point k-mesh for the density of states): 29 s on 4 vCPUs (Intel Xeon).", "r²SCAN+SOC single point with density of states (9 atoms, 180 k-points, 1,440-point k-mesh for the density of states): 43 s on 16 vCPUs (Intel Xeon).", "Together these used 29 vCPU-minutes."]}}